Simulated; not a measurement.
{"property": "core-level binding energies and their shifts (XPS)", "surface": "bare monoclinic ZrO₂(-111)", "species": "XeF2 (xenon difluoride), after a reaction on the surface. It is split into Xe (bonded to the surface's Zr) and 2 × F (bonded to the surface's Zr). Within the adsorbate 2 Xe–F bonds opened. Within the slab 2 Zr–O bonds opened and 1 O–O bond formed.", "structure_from": "r²SCAN+rVV10 in our DFT code relaxed it, after a search with a learned potential. That search was for the whole adsorbate and met this product on the way, so other products may lie lower, and the barrier to it wasn't calculated. In that functional it lies at -2.93 eV from the clean slab and the free adsorbate.", "series": ["Core levels of the products of the adsorption of fluorinating gases on bare monoclinic ZrO₂(-111), changing the gas", "Core levels of the products of the adsorption of XeF2 on bare oxides, changing the oxide", "Core levels of the products of the adsorption of XeF2 on monoclinic ZrO₂(-111), changing how the surface is ended"], "slab": "The slab was cut from the bulk crystal, with 3 trilayers, of which the lowest is held. Its back is bare and relaxed. Here its cell has 72 O, 36 Zr, Xe and 2 F in all, on 1.33 nm², which makes 0.75 of the added species per nm².", "definition": "A binding energy is the energy that takes one electron out of that atom's core shell, with the other electrons relaxed and the nuclei held, as in the main line of an X-ray photoelectron spectrum (XPS). It counts from the clean face's vacuum level, with the substrate's own lines held where they are on the clean face, as spectra are aligned in practice. A measured spectrum counts from the sample's Fermi level, and so lies several eV lower, so it's the distances between the lines here, the substrate's included, that compare with one. A shift is this line less the other, so that a positive one is a higher binding energy. Its initial-state part is the change in the depth of the shell's Kohn–Sham level without a hole, and its final-state part is the rest, which is negative where the hole is better screened. Satellites, multiplets and vibrations are left out.", "method": "Plane-wave PAW DFT in VASP 6.6.1, in r²SCAN, HSE06 and PBEsol, all on that one structure, with a cutoff of 450 eV, real-space projectors, Gaussian smearing of 0.05 eV, the Γ point, and the Coulomb kernel cut off across the vacuum. The PAW files are O, Zr_sv, Xe_GW and F. Each energy is the difference of two self-consistent total energies, with and without the hole (ΔSCF). The hole is spherical and has no spin, and the rest of the core is frozen. The runs have no spin. The electron leaves the slab. Our own classical correction turns the thin slab, with a hole in every cell, into a thick solid with one hole. It treats the hole as a charge in a layered dielectric (after Komsa and Pasquarello, Phys. Rev. Lett. 110, 095505, 2013), whose permittivity is the slab's own answer to a field in r²SCAN. With a hole the bands' fillings are held, with few or no empty bands, so VASP's warnings of too few bands and of their order are expected. The energy is minimised until a step gains under 3 meV, or for at most 16 steps (twice, if those still gain over 30), in PBEsol from the ground state's orbitals, and then in each other functional from the last one's. That aims at the state which grows out of the ground state, though where the hole pulls an empty level down, electrons can drift into it. Charges are Bader's, from critic2, and count the hole's own. They're only a rough guide to a shift, since a hole makes its atom's basin swell, and the border between two atoms of one element moves easily. So a species' gain of Bader electrons overstates what the hole draws from the slab, most of all where its atom is bonded to the surface. A bond here is a distance within about 0.4 Å of the sum of two covalent radii.", "scale": "The calculation gives only differences, so each functional is made to match one measured line of each element, which no shift depends on: Xe 3d5/2 at 676.7 eV in Xe gas (as given by Schippers et al., 2014); F 1s at 694.31 eV in HF gas (as given by Beach, 1985); Zr 3d5/2 at 178.8 eV from the Fermi level in zirconium (as given by the X-Ray Data Booklet), with HSE06 made to match r²SCAN on ZrCl4 gas instead; O 1s at 539.9 eV in H2O gas (as given by Ozaki et al., 2016). ", "known_errors": "Our lab check was on OH, water and small molecules on oxides, half of them on TiO₂. r²SCAN missed 14 measured shifts between two lines of one element in one sample by 0.30 eV on average, or 11% of their mean size (HSE06 by 0.31 eV and PBEsol by 0.29 eV), and by 1.1 at most, and had the right sign in 14 of the 14 of 0.2 eV or more. It missed 4 distances between lines of unlike elements by 0.34 eV on average, or 0.16% (HSE06 by 0.26 eV and PBEsol by 0.53 eV), and by 0.5 at most. That met our own marks. It had no case like this one, with such a species on this sort of substrate, so these values' errors may be larger. A transition metal's own line in a compound is less sure: r²SCAN missed 6 measured shifts of Ti, Cr, Fe and Co between gases by 0.45 eV on average, or 18% (HSE06 by 0.30 eV). The scale of Zr is set in a metallic crystal, and carries over to other materials less well. On such scales r²SCAN's binding energies of gases were off from measurements by -0.1 to +0.1 eV for Sn, -1.2 to -0.3 eV for Ti, -1.1 to -0.3 eV for Cr, +0.3 to +0.4 eV for Fe and +0.2 to +0.9 eV for Co (at most 0.3%), and no other element was tested. A distance between such a line and another element's has that error too, and shifts between like compounds should be surer. On the molecules by which we chose the PAW files, r²SCAN's shifts differed on average from those of all-electron PySCF, whose whole core relaxes, by 0.04 eV for Xe (1%; 2 molecules; 0.05 eV in the final-state part alone), 0.03 eV for F (3%; 8 molecules; 0.01 eV in the final-state part alone), 0.05 eV for Zr (2%; 4 molecules; 0.05 eV in the final-state part alone) and 0.03 eV for O (2%; 8 molecules; 0.05 eV in the final-state part alone). In tests on a few insulators and semiconductors, a line moved by 0.03 eV on average and 0.16 at most with the holes twice as far apart, at the same coverage (21 holes, in PBEsol); by 0.03 eV on average and 0.10 at most with a thicker slab (9 holes, in PBEsol); by 0.01 eV on average and 0.08 at most with a finer k-mesh (15 holes, in PBEsol); by 0.03 eV on average and 0.13 at most with a cutoff of 600 eV and exact projectors (9 holes, in r²SCAN). Between our thin slabs of one compound, the distance of the substrate's own lines from each other varies by up to about 0.4 eV (0.7 in SrTiO₃). No shift of a surface species from a free molecule was checked against measurements, and such a one also has the error of the face's vacuum level. The lines are for this coverage, and include the field of the species in the other cells. In three PBEsol tests outside metals, a quarter of the coverage moved a line by 0.14 to 0.37 eV, or 14 to 27% of the species' change to the vacuum level. A line also depends on its structure: bonds 0.02 Å shorter moved one molecule's Hf 4f by 0.22 eV.", "not_calculated": "The lines of 1 further sort of atom in or beside the species.", "substrate": {"about": "Its own lines are of a hole on one atom near the clean slab's middle, which is only 4 Å under its outermost atoms, moved by their initial-state shifts to the mean of that element's atoms there.", "binding_energy_eV": {"Zr 3d5/2": {"r²SCAN": 186.73, "HSE06": 186.76, "PBEsol": 186.43}, "O 1s": {"r²SCAN": 535.15, "HSE06": 535.18, "PBEsol": 535.34}}, "standard_deviation_of_those_atoms'_levels_in_r²SCAN_eV": {"Zr": 0.09, "O": 0.29}, "electronic_permittivity_in_the_slab's_middle_in_r²SCAN": 4.9, "change_of_the_vacuum_level_from_the_clean_face's_in_r²SCAN_eV": 0.38}, "lines": [{"line": "Xe 3d5/2", "atom": "Xe1", "which_is": "Xe, bonded to Zr of the surface", "atoms_like_it_with_itself": 1, "bond_lengths_ang": {"surface Zr": [3.34]}, "height_over_the_clean_face's_outermost_heavy_atom_ang": 2.1, "binding_energy_eV": {"r²SCAN": 675.72, "HSE06": 675.71, "PBEsol": 675.67}, "shifts": [{"from": "free XeF2's Xe bonded to 2 F", "eV": {"r²SCAN": -3.9, "HSE06": -4.13, "PBEsol": -3.81}, "initial-state_part_in_r²SCAN_eV": -2.72, "final-state_part_in_r²SCAN_eV": -1.18}], "in_r²SCAN": {"bader_charge_without_and_with_the_hole_e": [0.05, 0.95], "species'_gain_of_bader_electrons_with_the_hole": 0.12, "correction_for_the_hole's_images_already_included_eV": 2.68}}, {"line": "F 1s", "atom": "F2", "which_is": "F, bonded to 2 Zr of the surface", "atoms_like_it_with_itself": 1, "bond_lengths_ang": {"surface Zr": [2.02, 2.4]}, "height_over_the_clean_face's_outermost_heavy_atom_ang": 0.2, "binding_energy_eV": {"r²SCAN": 689.9, "HSE06": 689.85, "PBEsol": 689.89}, "shifts": [{"from": "free XeF2's F bonded to Xe", "eV": {"r²SCAN": -1.45, "HSE06": -1.37, "PBEsol": -1.57}, "initial-state_part_in_r²SCAN_eV": -0.29, "final-state_part_in_r²SCAN_eV": -1.16}], "in_r²SCAN": {"bader_charge_without_and_with_the_hole_e": [-0.77, -0.01], "species'_gain_of_bader_electrons_with_the_hole": 0.22, "correction_for_the_hole's_images_already_included_eV": 2.3}}, {"line": "F 1s", "atom": "F3", "which_is": "F, bonded to Zr of the surface", "atoms_like_it_with_itself": 1, "bond_lengths_ang": {"surface Zr": [1.91]}, "height_over_the_clean_face's_outermost_heavy_atom_ang": 1.5, "binding_energy_eV": {"r²SCAN": 688.67, "HSE06": 688.59, "PBEsol": 688.77}, "shifts": [{"from": "free XeF2's F bonded to Xe", "eV": {"r²SCAN": -2.67, "HSE06": -2.63, "PBEsol": -2.69}, "initial-state_part_in_r²SCAN_eV": -1.58, "final-state_part_in_r²SCAN_eV": -1.09}], "in_r²SCAN": {"bader_charge_without_and_with_the_hole_e": [-0.69, 0.03], "species'_gain_of_bader_electrons_with_the_hole": 0.28, "correction_for_the_hole's_images_already_included_eV": 2.46}}, {"line": "Zr 3d5/2", "atom": "Zr4", "which_is": "surface Zr bonded to 6 O, and to 2 F of the species", "atoms_like_it_with_itself": 1, "bond_lengths_ang": {"O": [2.01, 2.11, 2.23, 2.26, 2.52, 2.64], "species F": [1.91, 2.4]}, "height_over_the_clean_face's_outermost_heavy_atom_ang": -0.4, "binding_energy_eV": {"r²SCAN": 186.82, "HSE06": 186.87, "PBEsol": 186.51}, "shifts": [{"from": "the substrate's own line", "eV": {"r²SCAN": 0.09, "HSE06": 0.11, "PBEsol": 0.08}, "initial-state_part_in_r²SCAN_eV": -0.21, "final-state_part_in_r²SCAN_eV": 0.3}], "in_r²SCAN": {"bader_charge_without_and_with_the_hole_e": [2.69, 2.76], "correction_for_the_hole's_images_already_included_eV": 2.24}}, {"line": "O 1s", "atom": "O5", "which_is": "surface O bonded to O and 3 Zr", "atoms_like_it_with_itself": 1, "bond_lengths_ang": {"O": [1.46], "Zr": [2.19, 2.24, 2.64]}, "height_over_the_clean_face's_outermost_heavy_atom_ang": -2.4, "binding_energy_eV": {"r²SCAN": 537.13, "HSE06": 537.17, "PBEsol": 537.25}, "shifts": [{"from": "the substrate's own line", "eV": {"r²SCAN": 1.98, "HSE06": 2.0, "PBEsol": 1.91}, "initial-state_part_in_r²SCAN_eV": 1.71, "final-state_part_in_r²SCAN_eV": 0.27}], "in_r²SCAN": {"bader_charge_without_and_with_the_hole_e": [-0.76, -0.45], "correction_for_the_hole's_images_already_included_eV": 2.12}}, {"line": "Zr 3d5/2", "atom": "Zr6", "which_is": "surface Zr bonded to 5 O, and to F of the species", "atoms_like_it_with_itself": 1, "bond_lengths_ang": {"O": [2.01, 2.12, 2.12, 2.13, 2.15], "species F": [2.02]}, "height_over_the_clean_face's_outermost_heavy_atom_ang": -1.4, "binding_energy_eV": {"r²SCAN": 186.83, "HSE06": 186.89, "PBEsol": 186.51}, "shifts": [{"from": "the substrate's own line", "eV": {"r²SCAN": 0.1, "HSE06": 0.13, "PBEsol": 0.09}, "initial-state_part_in_r²SCAN_eV": -0.12, "final-state_part_in_r²SCAN_eV": 0.22}], "in_r²SCAN": {"bader_charge_without_and_with_the_hole_e": [2.67, 2.74], "correction_for_the_hole's_images_already_included_eV": 2.14}}, {"line": "Zr 3d5/2", "atom": "Zr7", "which_is": "surface Zr bonded to 6 O, and to Xe of the species", "atoms_like_it_with_itself": 1, "bond_lengths_ang": {"O": [1.99, 2.05, 2.1, 2.15, 2.28, 2.29], "species Xe": [3.34]}, "height_over_the_clean_face's_outermost_heavy_atom_ang": -1.2, "binding_energy_eV": {"r²SCAN": 186.83, "HSE06": 186.89, "PBEsol": 186.51}, "shifts": [{"from": "the substrate's own line", "eV": {"r²SCAN": 0.1, "HSE06": 0.13, "PBEsol": 0.08}, "initial-state_part_in_r²SCAN_eV": 0.08, "final-state_part_in_r²SCAN_eV": 0.02}], "in_r²SCAN": {"bader_charge_without_and_with_the_hole_e": [2.6, 2.63], "correction_for_the_hole's_images_already_included_eV": 2.16}}], "agreement_of_the_functionals": {"shifts_whose_sign_they_agree_on": 4, "shifts_whose_sign_they_disagree_on": 0, "other_shifts_within_0.1_eV_of_zero_in_one_or_more": 3, "their_mean_span": "0.11 eV, or 7% of the shifts' mean size"}, "clean_face's_top_atoms'_binding_energies_in_r²SCAN_eV": ["O bonded to 2 Zr, 0.0 Å deep: 534.21", "Zr bonded to 6 O, 1.4 Å deep: 186.75", "O bonded to 3 Zr, 0.4 Å deep: 534.88", "Zr bonded to 7 O, 1.4 Å deep: 186.50", "O bonded to 4 Zr, 2.1 Å deep: 535.05", "O bonded to 3 Zr, 0.9 Å deep: 534.73", "O bonded to 3 Zr, 2.5 Å deep: 534.99"], "structure": {"about": "In Å, with z along the outward normal. The atoms with lines are numbered, and the rest of the species and the slab's nearest atoms follow.", "cell_ang": [[11.97, 0.0, 0.0], [-4.981, 11.115, 0.0], [0.0, 0.0, 21.0]], "atoms": ["Xe1 0.00 0.00 0.00", "F2 -1.64 2.24 -1.82", "F3 0.15 3.71 -0.58", "Zr4 0.31 3.49 -2.46", "O5 1.10 1.92 -4.44", "Zr6 -2.78 1.97 -3.47", "Zr7 -0.06 -0.73 -3.25", "O 0.01 1.53 -3.56", "O -0.12 -0.91 -5.24", "O -4.66 1.37 -3.08", "O 2.07 2.58 -2.10", "O 1.05 -2.45 -3.23", "O -1.36 -2.21 -2.53", "O 1.62 5.02 -3.10", "O -1.54 3.54 -4.17", "O -3.93 3.73 -3.27", "O -3.07 1.81 -5.58", "O -2.16 -0.05 -3.88", "O 1.98 -0.16 -2.90", "Zr 1.28 2.09 -6.62", "O -0.80 5.42 -2.49", "Zr 3.07 1.60 -3.42", "O 3.27 1.75 -5.73", "O -0.67 1.55 -6.38", "O 0.24 3.98 -6.51", "Zr 3.04 -1.83 -3.51", "O 1.85 0.14 -7.18", "Zr -5.91 3.12 -3.23", "Zr -1.76 3.44 -6.32", "O -7.95 3.55 -4.01", "Zr -1.91 -0.04 -6.07"]}, "run_times": ["the ground state of a slab in VASP, in PBEsol and then r²SCAN and then HSE06, with its answer to a field (111 atoms): 3,037 s on 16 vCPUs (AMD EPYC).", "a core hole of a slab in VASP, in PBEsol and then r²SCAN and then HSE06, 7 runs (111 atoms): 1,340 to 2,734 s each on 16 vCPUs (AMD EPYC, Intel Xeon)."]}